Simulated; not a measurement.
{"property": "binding energies and charge levels of a defect pair", "host": "wurtzite ZnO", "formula": "ZnO", "space_group": "P6_3mc", "defect": "Mg on a site of Zn next to an interstitial H", "symbol": "Mg_Zn–H_i", "method": "The defects' values and the gaps are calculated by DFT, and not measured. The main ones are the hybrid HSE06's, with PBE0's and r²SCAN's beside them where those were obtained. The program is the DFT code, a plane-wave PAW code, at 420 eV, with one mean-value k-point in each supercell. In every functional the cell is held at r²SCAN's lattice, and the host's sites and the distances between them are r²SCAN's. At each charge r²SCAN relaxed many starts in the small cell (sites, bonds made or broken, spins and random moves), and the best of those in the main cell. HSE06 then relaxed the best few at the charges that might be stable, with further starts where a carrier might settle on one atom. PBE0, whose gap is wider, relaxed HSE06's lowest states again. Charged cells have Kumagai and Oba's correction (Phys. Rev. B 89, 195205), by our own code, with the static permittivity. Band edges are the perfect crystal's in the same functional, a hybrid's from a coarse mesh plus r²SCAN's change to a fine one, and they aren't shifted to the measured gap. As a check of the size, r²SCAN's lowest structures were relaxed again in the large cell. There is no spin–orbit coupling, dispersion term or vibrational energy. Each run's spin is collinear and fixed. Open shells with no net spin were tried only on dangling bonds in a covalent crystal, or where some moments had turned over by themselves. Holes on separate anions were mostly tried only with parallel spins, so their net spin is undecided.", "known_error": "Against 60 measured levels of pairs, most of them in Si and none a deep one in an oxide, this method's HSE06 missed by 0.09 eV on average and by at most 0.42, so close levels or spins may be in the wrong order, and 14 of the 60 came out metastable or at or beyond a band's edge. Against 18 measured binding energies HSE06 missed by 0.21 eV on average and by at most 0.74, nearly always binding too strongly. Other functionals' values weren't checked against measurements. Levels in wide-gap oxides and nitrides are probably less sure, since they move with the share of exact exchange. The large cell moved about 95% of r²SCAN's levels and bindings by 0.09 eV or less, though it tends to move a layered host's further. Searching 61 defects again, with three times the random moves, found a lower state in HSE06 for 5 of them, by 0.2 to 0.5 eV, and at 7 of 183 stable charges.", "definitions": "The two parts are nearest neighbours of their kinds of site, and an interstitial lies beside its partner or on an atom beside it. A binding energy is the separate parts' energy less the pair's, so it's positive where they attract. At a fixed charge the parts share it in the cheapest way that their counted states allow, which may leave a hole (h⁺) or an electron (e⁻) to the crystal. At a given Fermi level each has its own stable charge, and electrons come and go at that level. A neutral defect is the lowest of its neutral state and its charged ones with their carriers given to the crystal, at the band's edge or self-trapped. Each charge has the lowest sites, shape and spin that were found for it, so a level may join states on unlike sites. Levels are thermodynamic. Stable charges, structures and unlabelled values are HSE06's. A level at or just beyond an edge is of a localised state, and may lie inside the real gap, above all where HSE06's is too narrow. Another functional's values are for the same charges, from its own valence band, and may lie outside its own gap. They're left out where no such state was obtained in it, or its lowest isn't counted. A state isn't counted if a carrier has over 30% of its weight spread on the far half of the atoms, so shallow, hydrogen-like levels are missing, and such a donor or acceptor shows as charged across the gap. Nor is one in which the host breaks down at an extreme charge, by joining its anions with more holes than the parts bring or by further atoms leaving their sites, though most that have a milder charge's shape do count, as do most pairs with v_O at +2. Such states weren't searched in full. A state's energy is its cell's less the perfect cell's, with its electrons exchanged at the valence band's top and no reservoir for its atoms. Its nearest atoms are in Å from its middle. An atom's moment is the spin in its share of the cell, which can be a neighbour's dangling bond's. A small v is a vacancy.", "notes_with_values_in_HSE06_unless_they_name_another_method": [], "band_gap_eV": {"HSE06": 2.53, "PBE0": 3.21, "r2SCAN": 1.24}, "binding_energies": {"at_fixed_charge": [{"reaction": "Mg_Zn(0) + H_i(+1) → Mg_Zn–H_i(+1)", "binding_eV": {"HSE06": 0.0, "PBE0": 0.0, "r2SCAN": 0.01, "r2SCAN_in_the_large_cell": 0.01}}], "by_fermi_level_in_HSE06": [{"fermi_level": "the valence band's top", "reaction": "Mg_Zn(0) + H_i(+1) → Mg_Zn–H_i(+1)", "binding_eV": {"HSE06": 0.0}}, {"fermi_level": "mid-gap", "reaction": "Mg_Zn(0) + H_i(+1) → Mg_Zn–H_i(+1)", "binding_eV": {"HSE06": 0.0}}, {"fermi_level": "the conduction band's bottom", "reaction": "Mg_Zn(0) + H_i(+1) → Mg_Zn–H_i(+1)", "binding_eV": {"HSE06": 0.0}}], "between_neutral_defects_in_HSE06": {"binding_eV": {"HSE06": 0.0}, "with_their_carriers_in_the_crystal": ["Mg_Zn–H_i(+1)", "H_i(+1)"]}}, "stable_charges_in_HSE06": [1], "charge_transition_levels": [], "parts_alone": {"Mg_Zn": {"stable_charges_in_HSE06": [0], "charge_transition_levels": []}, "H_i": {"stable_charges_in_HSE06": [1], "charge_transition_levels": []}}, "states": [{"method": "HSE06", "charge": 1, "stable_for_fermi_levels_eV": [0.0, 2.53], "net_spin_μB": 0, "structure": "One Mg lies on a 4-fold site of Zn, with 4 O at 1.94 to 2.01 Å. One H lies between the sites, with 1 O at 0.96 Å. Those two atoms are 2.58 Å apart. Of the host's other atoms, these have drawn together: O–Zn from 3.23 to 2.25 Å. Of the host's other atoms, these have drawn apart: O–Zn from 1.98 to 3.01 Å.", "energy_eV": {"HSE06": 1374.979}, "of_which_Kumagai_Oba_correction_eV": 0.161, "nearest_atoms": ["Mg 0.00 -1.09 0.69", "H 0.00 1.09 -0.69", "O 0.00 0.87 0.24", "O 1.60 -1.96 0.04", "O -1.61 -1.96 0.04", "O 0.00 -1.03 2.64", "Zn -0.01 0.79 -2.77", "Zn 1.74 1.84 0.79", "Zn -1.74 1.84 0.78", "O 1.63 1.77 -2.60", "O -1.64 1.77 -2.60"], "next_state_found": {"method": "HSE06", "higher_by_eV": {"HSE06": 0.14}, "net_spin_μB": 0, "structure": "One Mg lies on a 4-fold site of Zn, with 4 O at 1.94 to 2.04 Å. One H lies between the sites, with 1 O at 0.97 Å. Those two atoms are 2.90 Å apart. Of the host's other atoms, these have drawn apart: O–Zn from 1.97 to 2.60 Å."}}], "search": {"charges_tried": [-1, 0, 1], "r2SCAN_relaxations_in_the_small_cell": 183, "r2SCAN_relaxations_in_the_main_cell": 12, "HSE06_relaxations": 4}, "host_crystal": {"lattice": "relaxed in r²SCAN", "primitive_cell_Å": ["3.2351 0.0000 0.0000", "-1.6176 2.8017 0.0000", "0.0000 0.0000 5.2112"], "atoms_Å": ["Zn 0.0000 1.8678 5.2096", "Zn 1.6176 0.9339 2.6040", "O 0.0000 1.8678 1.9767", "O 1.6176 0.9339 4.5823"], "static_permittivity_in_r2SCAN_xx_yy_zz": [8.8, 8.8, 9.7], "supercells": {"small": {"atoms": 72, "nearest_image_Å": 10}, "main": {"atoms": 140, "nearest_image_Å": 12.4, "matrix": [[2, 4, -1], [1, -3, -1], [-4, -3, -1]], "k_point": [0.23, -0.23, 0.25]}, "large": {"atoms": 280, "nearest_image_Å": 16}}}, "run_times": ["search of many r²SCAN relaxations, four at a time, in the small cell, 6 runs (72 to 73 atoms): 725 to 1,064 s each on 16 vCPUs (AMD EPYC).", "r²SCAN relaxation, in the main cell, 13 runs: 40 to 203 s each on 8 vCPUs (AMD EPYC, Intel Xeon).", "HSE06 band edges, in the primitive cell (4 atoms): 8 s on 32 vCPUs (AMD EPYC).", "r²SCAN band edges, in the primitive cell, 2 runs (4 atoms): 5 to 10 s each on 32 vCPUs (AMD EPYC).", "HSE06 relaxation, in the main cell, 5 runs: 5 to 6 s each on one H100.", "r²SCAN relaxation, in the large cell: 57 s on 32 vCPUs (AMD EPYC).", "r²SCAN relaxation, in the large cell: 6 s on one H100.", "PBE0 relaxation, in the main cell, 2 runs: 5 to 6 s each on one H100.", "PBE0 band edges, in the primitive cell (4 atoms): 7 s on 32 vCPUs (AMD EPYC)."]}